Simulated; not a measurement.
{"formula": "ScMo2", "space_group": "Fd-3m", "property": "orbital make-up of the electronic states", "method": {"name": "r²SCAN, with Löwdin's projections of the states", "program": "our DFT code", "known_error": "In our tests on 61 crystals, our DFT code and VASP agreed within 0.05 eV on a centre and 1 point on a share nine times in ten, but another choice of orbitals often changes a share by 10 to 60% of itself, and typically moves a centre by 0.1 eV, or by 0.3 for an early metal's d and 0.7 for a metal's p."}, "notes": ["Our DFT code projects the states on free atoms' orbitals, made orthogonal by Löwdin's method, and our own script averages over energy, so counts and shares are approximate.", "A shell's centre is the mean energy of the middle 80% of its filled states, over all its element's atoms, and its marks are the means around their 10% and 90% points. Its count includes its share of the bonds, so a formally empty shell has one too.", "Energies are from the Fermi level, and states are counted down to −17 eV. A shell may have gaps between its marks, so its centre is a mean and needn't be a level. Weight in a distant band can pull a mark far out, and the centre too.", "Densities of states are of both spins, and are converged to about 5%, except beside narrow peaks and in dips. Those at the Fermi level are averaged over about 0.1 eV, so beside a steep edge they take in its tail.", "The rest of the states lies in shells that aren't named, such as most elements' outer s, or in no orbital, as between the atoms. Most metals' empty p shells aren't projected on, so their neighbours' counts and shares take in part of that weight.", "The d shell of Sc is wide enough to take in part of the neighbours' states, so its weight in the filled states and at the Fermi level can be too high."], "structure": {"origin_choice": 2, "cell": {"a": 7.575}, "sites": [["Sc", "8a", 0.125, 0.125, 0.125], ["Mo", "16d", 0.5, 0.5, 0.5]], "relaxed_in": "r²SCAN", "starting_structure": "a calculated one from the Open Quantum Materials Database"}, "values": {"filled_shells": {"Sc 3d": {"electrons_per_atom": 1.7, "centre_eV": -1.21, "lower_mark_eV": -3.2, "upper_mark_eV": -0.1}, "Mo 4d": {"electrons_per_atom": 5.3, "centre_eV": -2.0, "lower_mark_eV": -3.6, "upper_mark_eV": -0.5}}, "states_at_the_fermi_level_per_eV_per_atom": 1.01, "mean_states_per_eV_per_atom_in_ranges_from_the_fermi_level": {"−1.5 to 0 eV": 1.22, "−0.3 to 0 eV": 1.29, "0 to 0.3 eV": 0.78, "0 to 1.5 eV": 0.74}, "shares_at_the_fermi_level_percent": {"Mo 4d": 54, "Sc 3d": 32, "the rest": 14}, "states_at_the_fermi_level_per_eV_per_atom_of_its_element": {"Sc 3d": 0.97, "Mo 4d": 0.81}}, "ground_state": {"method": "r²SCAN", "program": "our DFT code", "energy_above_hull_meV_per_atom": 22, "magnetic_order": "none"}, "notes_on_the_results": {"notes": ["Within 1.5 eV of the Fermi level the density of states, per eV and atom and averaged over about 0.1 eV, is highest (1.42) at −1.05 eV. Within 1.5 eV of the Fermi level it is lowest (0.51) at +0.75 eV."]}, "run_times": {"this_property": ["Our DFT code, r²SCAN single point with density of states (6 atoms, 8×8×8 k-mesh, 15×15×15 k-mesh for the density of states): 21 s on 4 vCPUs (Intel Xeon)."]}}